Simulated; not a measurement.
{"formula": "CaZrP2", "space_group": "R-3m", "property": "plasma frequency and Fermi velocity", "method": {"name": "r²SCAN", "program": "The DFT code and BoltzTraP2 26.3.1", "known_error": "In our tests on 28 metals, its plasma frequencies missed the measured ones by 13% in the median and were mostly too high, most of all in the magnets Fe and FeSn, at 1.7 and 2.6 times the measured."}, "notes": ["BoltzTraP2 interpolated the bands from 290 irreducible k-points. The sums over the Fermi surface are at 300 K, without spin–orbit coupling. The plasma frequency is Drude's, unscreened. All electrons are taken to have one mean free path λ, which isn't calculated. Correlations that make electrons heavier are left out."], "values": {"plasma_frequency_eV": 2.04, "rms_fermi_velocity_1e5_m_per_s": 5.63, "resistivity_times_mean_free_path_1e-16_ohm_m2": 67.4, "lowest_plasma_frequency_eV": 1.77, "highest_plasma_frequency_eV": 2.17, "resistivity_times_mean_free_path_along_best_axis_1e-16_ohm_m2": 60.4, "resistivity_times_mean_free_path_along_worst_axis_1e-16_ohm_m2": 87.7}, "structure": {"cell": {"a": 3.859, "c": 19.819}, "sites": [["Ca", "3a", 0, 0, 0], ["Zr", "3b", 0, 0, 0.5], ["P", "6c", 0, 0, 0.2415]], "relaxed_in": "r²SCAN", "starting_structure": "a calculated one, made by putting other elements into a structure from the Materials Project or the Crystallography Open Database and relaxing it with the learned potential PET-OMat"}, "ground_state": {"method": "r²SCAN", "program": "dft", "energy_above_hull_meV_per_atom": 0, "magnetic_order": "none"}, "notes_on_the_results": {"notes": ["The plasma frequency is 2.17 eV in the ab plane and 1.77 along c, with a root mean square of 2.04. On their own k-mesh, these sums have 0.11 states per eV and atom at the Fermi level.", "The resistivity times λ is 60.4 × 10⁻¹⁶ Ω m² in the ab plane and 87.7 along c, with a harmonic mean of 67.4."]}, "run_times": {"this_property": ["r²SCAN single point with band energies, 3 runs (4 atoms, 500 k-points): from 12 s (bands at 98 k-points) to 26 s (bands at 320 k-points) on 4 vCPUs (AMD EPYC), summing to 55 s.", "BoltzTraP2, band interpolation and Boltzmann transport, 2 runs (4 atoms, 4 bands): 8 s (98 irreducible k-points) and 9 s (290 irreducible k-points) on 4 vCPUs (AMD EPYC).", "Together these used 4.8 vCPU-minutes."]}}